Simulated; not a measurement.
{"formula": "Fr2Cu3CoF12", "space_group": "C2/m", "property": "relaxed structure and formation energy", "method": {"name": "r²SCAN+U (U = 2.3 eV on Co)", "program": "dft", "known_error": "On oxides and halides with a U in our tests, it missed measured formation enthalpies by 0.03 eV per atom and volumes by 1% on average."}, "notes": ["DFT took every step of the relaxation. No distortion of lower symmetry was looked for, except any that an order of spins or orbitals brings, so the crystal may be unstable against one.", "The values with spin–orbit coupling rest on a further run, with no atom moved and the spins started along c. All the others leave it out.", "The hull is built from a list of measured and predicted phases of these elements, in the same method. Most of those were relaxed by a learned potential and then loosely by DFT, which in a few left the potential's cell as it was.", "The energies of the metals with a U, and of O₂, F₂ and Cl₂, each have a shift that is fitted to measured formation enthalpies.", "In our tests on fluorides of Cr and Co, the method favoured the metal's higher valence by about 0.2 eV per metal atom, which bears on the energy above the hull.", "A label such as Cu1 counts that element's sites, in the structure's order.", "Nearly all the compounds of Fr from which the hull is built are copies of like elements' compounds, so a missing competing phase is likelier than usual.", "Francium has no stable isotope, so this crystal is radioactive.", "r²SCAN+U can choose the wrong magnetic order, or give one to a crystal that really has none.", "With a U, an order of the d orbitals can distort a crystal far more than it really does."], "caution": "Some of these results are doubtful; see the notes after them.", "values": {"formation_energy_eV_per_atom": -2.229, "band_gap_eV": 0.0, "states_at_fermi_level_per_eV_per_atom": 0.06, "unenhanced_sommerfeld_coefficient_mJ_per_K2_per_mol_of_atoms": 0.15, "density_g_per_cm3": 5.6, "volume_Å3_per_atom": 15.21, "magnetic_order": "ferrimagnetic", "kind_of_order_is_decided_in_this_method": true, "net_moment_μB_per_formula_unit": 2.0, "formation_energy_with_spin_orbit_eV_per_atom": -2.229, "band_gap_with_spin_orbit_eV": 0.0, "states_at_fermi_level_with_spin_orbit_per_eV_per_atom": 0.06, "dimensions_of_bonding": 3, "is_polar": false, "nearest_neighbours_Å": {"Co–F": 1.84, "Cu–F": 1.91, "Fr–F": 3.07}, "neighbours": {"Fr": "18 F at 3.07 to 3.84 Å", "Cu1": "6 F (4 at 1.91 and 2 at 2.15 Å) [CuF₆ octahedron, uneven bonds]", "Cu2": "6 F (2 at 1.91, 2 at 1.94 and 2 at 1.96 Å) [CuF₆ octahedron]", "Co": "6 F (2 at 1.84 and 4 at 1.97 Å) [CoF₆ octahedron, angles 87 to 93°]", "F1": "1 Co at 1.84 Å, 1 Cu at 2.15 Å (Co–F–Cu 134°) and 1 Fr at 3.09 Å", "F2": "2 Cu at 1.96 Å (139° apart) and 2 Fr at 3.07 and 3.61 Å", "F3": "1 Cu at 1.91 Å, 1 Co at 1.97 Å (Cu–F–Co 140°) and 2 Fr at 3.25 and 3.57 Å", "F4": "2 Cu at 1.91 and 1.94 Å (140° apart) and 1 Fr at 3.22 Å"}, "shortest_distances_of_other_pairs_Å": {"Cu–Cu": 3.61, "Cu–Co": 3.65}}, "structure": {"cell": {"a": 12.412, "b": 7.353, "c": 7.345, "beta": 125.25}, "sites": [["Fr", "4i", 0.3806, 0, 0.6335], ["Cu", "2a", 0, 0, 0], ["Cu", "4e", 0.25, 0.25, 0], ["Co", "2c", 0, 0, 0.5], ["F", "4i", 0.0763, 0, 0.3476], ["F", "4i", 0.3172, 0, 0.056], ["F", "8j", 0.1231, 0.1954, 0.6915], ["F", "8j", 0.125, 0.1858, 0.0667]], "relaxed_in": "r²SCAN+U (U = 2.3 eV on Co)", "before_relaxation": {"source": "a guess, made by putting other elements into another crystal's structure, with its cell estimated from like compounds, by learned potentials and a fit to DFT's volumes", "space_group": "R-3m", "cell": {"a": 7.17, "c": 18.045}, "sites": [["Fr", "6c", 0, 0, 0.3724], ["Cu", "9d", 0.5, 0, 0.5], ["Co", "3a", 0, 0, 0], ["F", "18h", 0.1251, 0.8749, 0.9436], ["F", "18h", 0.129, 0.871, 0.1901]]}}, "notes_on_the_results": {"notes": ["The states at the Fermi level are averaged over about 0.1 eV. Its bands overlap so little that this average may be what gives it most of them, so they and the Sommerfeld coefficient are only rough.", "The crystal's relaxation began in space group R-3m with 18 atoms in the primitive cell, and didn't keep that symmetry.", "Through its 6 F, each Cu shares corners with 4 Cu (Cu–F–Cu 139 to 140°) and 2 Co. Through its 6 F, Co shares corners with 6 Cu. That count leaves out Fr.", "The formation energy is relative to bcc Fr (a calculated form, as the solid has never been made), fcc Cu, Co's fitted energy and F₂'s fitted energy.", "No other structure of this formula was found to lie lower.", "Occupations of the d shells' natural orbitals, out of 1 for each spin, with U = 2.3 eV on Co: Co, majority 1.00 × 3, 0.99 × 2 and minority 1.00, 0.35, 0.17, 0.16, 0.11.", "The electrons with a U may settle in several states, and this is the lowest that a search found in this cell. The orbitals with a U have less symmetry than the starting structure, and the atoms were free to follow.", "Any gap is under 0.05 eV, as the valence and conduction bands touch or nearly do. They are at most 0.03 eV apart.", "With spin–orbit coupling any gap is at most 0.04 eV.", "The crystal comes out as a metal with its U, which suits insulators: a U favours moments, and an order of charges or orbitals that would open a gap can be missed."]}, "run_times": {"relaxation_and_ground_state": ["r²SCAN+U single point, 6 runs (18 atoms, spin-polarised): from 57 s (3×3×3 k-mesh, light settings) to 16 min (3×3×3 k-mesh) on 4 vCPUs (Intel Xeon), summing to 27 min.", "r²SCAN+U single point, 53 runs: from 14 s (18 atoms, 120 k-points, light settings) to 7.0 min (36 atoms, 75 k-points, spin-polarised) on 16 vCPUs, summing to 2.1 h.", "r²SCAN+U search for the lowest filling of the orbitals, 3 runs (18 atoms, spin-polarised, light settings): from 75 s (12 k-points) to 34 min (2×2×2 k-mesh) on 4 vCPUs (Intel Xeon), summing to 48 min.", "r²SCAN+U relaxation, 21 runs (spin-polarised): from 2.7 min (18 atoms, 5×5×5 k-mesh, 2 steps) to 1.8 h (36 atoms, 75 k-points, 13 steps) on 16 vCPUs, summing to 13 h.", "r²SCAN+U relaxation, 2 runs (spin-polarised): 58 min (36 atoms, 196 k-points, 5 steps) and 69 min (18 atoms, 150 k-points, 15 steps) on 32 vCPUs (Intel Xeon).", "r²SCAN+U relaxation, with its SCF unconverged (18 atoms, 150 k-points, spin-polarised): 5.6 min on 16 vCPUs (Intel Xeon).", "r²SCAN+U single point with band energies, 3 runs (18 atoms, 392 k-points, spin-polarised): from 4.0 min (bands at 44 k-points) to 7.5 min (bands at 264 k-points) on 16 vCPUs (Intel Xeon), summing to 16 min.", "r²SCAN+U single point with density of states (18 atoms, 4×4×4 k-mesh, 8×8×8 k-mesh for the density of states, spin-polarised): 3.0 min on 16 vCPUs (Intel Xeon).", "r²SCAN+U+SOC single point with density of states (18 atoms, 4×4×4 k-mesh, 8×8×8 k-mesh for the density of states): 20 min on 16 vCPUs (Intel Xeon).", "r²SCAN+U+SOC single point with band energies (18 atoms, 4×4×4 k-mesh, bands at 17 k-points): 9.4 min on 16 vCPUs (Intel Xeon).", "Together these used 324 vCPU-hours."]}}